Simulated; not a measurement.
{"series": "Core levels after adsorption of fluorinating gases on amorphous HfO₂ with 6.7 F per nm²", "what_changes": "the gas", "about": "These values are gathered from the members' own records, and the series may have further members that aren't given here. A pair of members is compared in the methods that have both. The methods disagree on it if two put it in opposite orders, each by more than any stated margin, and it's otherwise too close to tell if one is within that margin. Signs are counted likewise. A percentage is null where the mean size is within the margin. Agreement between methods doesn't show that they're right.", "quantities": [{"quantity": "F 1s binding energy from the clean face's vacuum level, in eV", "methods_and_checks": ["Plane-wave PAW DFT in VASP 6.6.1, as the difference of total energies with and without a core hole, corrected on a surface for the hole's periodic images. Each functional takes the same structure, which r²SCAN+rVV10 in our DFT code relaxed, mostly from a learned potential's proposal. Each element's binding energies are tied to one measured line, so the functionals' agreement on their size shows little, and it's their changes between members that test them. The runs have a frozen core, and on our test molecules r²SCAN's 2p shifts of Al, Si, P and S were on average 6 to 7% larger than all-electron PySCF's, by up to 0.6 eV, and some metals' were off by as large a share or more. A small shift whose initial- and final-state parts nearly cancel can be off by a larger one. A member with unlike atoms of an element gives the sort that its note names. Unless the quantity names an element, that atom can be of another element from one member to the next, as the one that binds comes first. Outside metals each face has its own zero, its vacuum level, so a change of binding energy between faces includes that of their potentials, and spectra wouldn't show it as it stands. Members can differ in their site and coverage, and their own records have the known errors."], "members": [{"member": "HF", "note": "1s of F in HF, bonded to H, and to Hf of the surface; its sort is unchecked against measurements", "r²SCAN": 692.91, "HSE06": 692.89, "PBEsol": 692.78}, {"member": "ClF3", "note": "1s of F in ClF3, bonded to Hf of the surface; its own record has a doubt; its sort is unchecked against measurements", "r²SCAN": 689.62, "HSE06": 689.54, "PBEsol": 689.7}, {"member": "XeF2", "note": "1s of F in XeF2, bonded to Xe, and to Hf of the surface; its own record has a doubt; its sort is unchecked against measurements. Its energy was slow to settle, probably as electrons drifted into a level that the hole pulls down, so every functional's value may include some or all of that transfer. Its values, but for PBEsol's, are from a second start, which stops sooner, with less transfer of electrons, and where a transfer is real the first may be the better.", "HSE06": 691.65, "PBEsol": 691.69}]}, {"quantity": "shift of the named atom's line from the free molecule's, in eV", "methods_and_checks": ["Plane-wave PAW DFT in VASP 6.6.1, as the difference of total energies with and without a core hole, corrected on a surface for the hole's periodic images. Each functional takes the same structure, which r²SCAN+rVV10 in our DFT code relaxed, mostly from a learned potential's proposal. Each element's binding energies are tied to one measured line, so the functionals' agreement on their size shows little, and it's their changes between members that test them. The runs have a frozen core, and on our test molecules r²SCAN's 2p shifts of Al, Si, P and S were on average 6 to 7% larger than all-electron PySCF's, by up to 0.6 eV, and some metals' were off by as large a share or more. A small shift whose initial- and final-state parts nearly cancel can be off by a larger one. A member with unlike atoms of an element gives the sort that its note names. Unless the quantity names an element, that atom can be of another element from one member to the next, as the one that binds comes first. Outside metals each face has its own zero, its vacuum level, so a change of binding energy between faces includes that of their potentials, and spectra wouldn't show it as it stands. Members can differ in their site and coverage, and their own records have the known errors."], "members": [{"member": "HF", "note": "1s of F in HF, bonded to H, and to Hf of the surface; counted from free HF's F bonded to H; its sort is unchecked against measurements", "r²SCAN": -1.4, "HSE06": -1.42, "PBEsol": -1.53}, {"member": "ClF3", "note": "2p3/2 of Cl in ClF3, bonded to 2 F, and to O of the surface; counted from free ClF3's Cl bonded to 3 F; its own record has a doubt; its sort is unchecked against measurements. Its energy was slow to settle, probably as electrons drifted into a level that the hole pulls down, so every functional's value may include some or all of that transfer. Its values, but for PBEsol's, are from a second start, which stops sooner, with less transfer of electrons, and where a transfer is real the first may be the better.", "r²SCAN": -3.1, "HSE06": -2.81, "PBEsol": -3.16}, {"member": "XeF2", "note": "1s of F in XeF2, bonded to Xe, and to Hf of the surface; counted from free XeF2's F bonded to Xe; its own record has a doubt; its sort is unchecked against measurements. Its energy was slow to settle, probably as electrons drifted into a level that the hole pulls down, so every functional's value may include some or all of that transfer. Its values, but for PBEsol's, are from a second start, which stops sooner, with less transfer of electrons, and where a transfer is real the first may be the better.", "HSE06": 0.43, "PBEsol": 0.23}]}, {"quantity": "shift from the substrate's own line, of a surface atom that the species has changed, in eV", "methods_and_checks": ["Plane-wave PAW DFT in VASP 6.6.1, as the difference of total energies with and without a core hole, corrected on a surface for the hole's periodic images. Each functional takes the same structure, which r²SCAN+rVV10 in our DFT code relaxed, mostly from a learned potential's proposal. Each element's binding energies are tied to one measured line, so the functionals' agreement on their size shows little, and it's their changes between members that test them. The runs have a frozen core, and on our test molecules r²SCAN's 2p shifts of Al, Si, P and S were on average 6 to 7% larger than all-electron PySCF's, by up to 0.6 eV, and some metals' were off by as large a share or more. A small shift whose initial- and final-state parts nearly cancel can be off by a larger one. A member with unlike atoms of an element gives the sort that its note names. Unless the quantity names an element, that atom can be of another element from one member to the next, as the one that binds comes first. Outside metals each face has its own zero, its vacuum level, so a change of binding energy between faces includes that of their potentials, and spectra wouldn't show it as it stands. Members can differ in their site and coverage, and their own records have the known errors."], "members": [{"member": "HF", "note": "4f7/2 of surface Hf bonded to 3 O and 3 F, and to F of the species; its sort is unchecked against measurements", "r²SCAN": 0.82, "HSE06": 0.85, "PBEsol": 0.76}, {"member": "F2", "note": "4f7/2 of surface Hf bonded to 7 O, and to F of the species; its own record has a doubt; its sort is unchecked against measurements", "r²SCAN": 0.59, "HSE06": 0.63, "PBEsol": 0.53}, {"member": "NF3", "note": "4f7/2 of surface Hf bonded to 5 O and F, and to N of the species; its sort is unchecked against measurements", "r²SCAN": 0.68, "HSE06": 0.71, "PBEsol": 0.64}, {"member": "ClF3", "note": "4f7/2 of surface Hf bonded to 7 O, and to F of the species; its own record has a doubt; its sort is unchecked against measurements", "r²SCAN": 0.62, "HSE06": 0.62, "PBEsol": 0.57}, {"member": "XeF2", "note": "4f7/2 of surface Hf bonded to 3 O and 3 F, and to F of the species; its sort is unchecked against measurements", "r²SCAN": 0.84, "HSE06": 0.87, "PBEsol": 0.79}], "agreement": {"margin": 0.1, "all methods": {"on_each_member's_sign": {"agree": 5, "disagree": 0}, "on_each_pair's_order": {"agree": 6, "disagree": 0, "too_close_to_tell": 4}}, "HSE06 against r²SCAN": {"on_each_member's_sign": {"agree": 5, "disagree": 0}, "on_each_pair's_order": {"agree": 6, "disagree": 0, "too_close_to_tell": 4}, "mean_difference": 0.026, "mean_absolute_difference_as_percent_of_the_mean_size": 3.7, "mean_absolute_difference_in_changes_between_members_as_percent_of_their_mean_size": 11.4}, "PBEsol against r²SCAN": {"on_each_member's_sign": {"agree": 5, "disagree": 0}, "on_each_pair's_order": {"agree": 6, "disagree": 0, "too_close_to_tell": 4}, "mean_difference": -0.052, "mean_absolute_difference_as_percent_of_the_mean_size": 7.3, "mean_absolute_difference_in_changes_between_members_as_percent_of_their_mean_size": 7.1}}}]}